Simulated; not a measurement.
{"formula": "La5AgSn2", "space_group": "I4/mmm", "property": "electric field gradients and quadrupole couplings", "method": {"name": "r²SCAN", "program": "dft", "known_error": "In our tests on 74 crystals, 83 quadrupole couplings of various elements lay typically 10% from the measured ones, and within 25% four times in five, though small ones can be far off."}, "notes": ["The gradients are for atoms at rest. Vzz is the tensor's principal value of largest size. A coupling is the size of eQVzz/h, for the isotope's tabulated quadrupole moment Q (Stone, IAEA, INDC(NDS)-0833, 2021). A site's number counts its element's sites in the structure's order.", "Spin–orbit coupling is left out, which can move the gradients at and beside Sn. In our tests it moved some heavy elements' by next to nothing, and Bi's in Bi₂Se₃ by over half."], "caution": "Some of these results are doubtful; see the notes after them.", "values": {"sites": {"La1": {"Vzz_1e21_V_per_m2": 9.29, "asymmetry": 0.0, "Vzz_axis": "along c", "isotope": "139La", "quadrupole_coupling_size_MHz": 46.3, "highest_NQR_line_MHz": 9.92}, "La2": {"Vzz_1e21_V_per_m2": 15.3, "asymmetry": 0.23, "Vzz_axis": "at 24° to its shortest bond (to La)", "isotope": "139La", "quadrupole_coupling_size_MHz": 76.3, "highest_NQR_line_MHz": 16.3}, "Ag": {"Vzz_1e21_V_per_m2": null}, "Sn": {"Vzz_1e21_V_per_m2": 8.59, "asymmetry": 0.45}}}, "structure": {"cell": {"a": 7.282, "c": 9.237}, "sites": [["La", "2a", 0, 0, 0], ["La", "8f", 0.25, 0.25, 0.25], ["Ag", "2b", 0, 0, 0.5], ["Sn", "4c", 0, 0.5, 0]], "relaxed_in": "r²SCAN", "starting_structure": "a calculated one from the Alexandria database"}, "ground_state": {"method": "r²SCAN", "program": "dft", "energy_above_hull_meV_per_atom": 116, "magnetic_order": "none"}, "notes_on_the_results": {"notes": ["In 10²¹ V/m², Vzz comes out as +0.19 (asymmetry 0.00) at Ag. That isn't given as a value, since it changes much with the k-points.", "At Sn, a coarser mesh of k-points may change the gradient by up to a quarter, or by 0.04 × 10²¹ V/m² where it is small."]}, "run_times": {"this_property": ["r²SCAN single point with electric field gradients (8 atoms, 1,536 k-points): 15 s on 16 vCPUs (AMD EPYC).", "r²SCAN single point with electric field gradients (8 atoms, 9×9×9 k-mesh): 60 s on 4 vCPUs (Intel Xeon).", "Together these used 8.0 vCPU-minutes."]}}